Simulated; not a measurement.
{"formula": "RbH5P2O8", "space_group": "C2/c", "property": "Seebeck coefficient against doping and temperature", "of": {"carriers": "holes"}, "method": {"name": "Boltzmann equation at a constant relaxation time, on HSE06's bands with spin–orbit coupling, as our own script fitted them to its levels and r²SCAN's", "program": "The DFT code and BoltzTraP2 26.3.1", "known_error": "In our only tests with gaps over 1 eV in r²SCAN, on three oxides and TiCoSb, whose gaps reach 2.2 eV, it fell short of all 14 measured coefficients, typically by a third. Our checks add no k-points between the lines that a note describes, so a value can occasionally be off by several times what they show, above all where many bands cross near an edge, as in a supercell."}, "notes": ["Each mass is that of one parabolic band with as many holes and the same conductivity or Seebeck coefficient.", "The values without an axis are for grains of all orientations side by side. In so low a symmetry the axes are the conductivity's principal ones, which are found anew at each doping and temperature.", "While one sign of carrier conducts, the coefficient depends on how the relaxation time changes with energy, and not on its length. The second set of values has scattering in proportion to the density of states, which in doped crystals missed measurements by more, nearly always falling short, and sometimes had the wrong sign.", "Doping only moves the Fermi level in the static crystal's bands, which is crude at 10²¹ per cm³. Phonon drag and polarons are left out, and whether the crystal can be so doped or so heated isn't calculated.", "The remaining notes are on the crystal's structure and ground state.", "The gap in r²SCAN is typically 20 to 30% too narrow, by our tests."], "caution": "Some of these results are doubtful; see the notes after them.", "structure": {"cell": {"a": 10.263, "b": 7.778, "c": 9.578, "beta": 102.03}, "sites": [["Rb", "4a", 0, 0, 0], ["H", "4e", 0, 0.304, 0.25], ["H", "8f", 0.1574, 0.4599, 0.4804], ["H", "8f", 0.181, 0.2619, 0.8209], ["P", "8f", 0.1822, 0.4469, 0.1981], ["O", "8f", 0.0819, 0.2994, 0.1777], ["O", "8f", 0.1497, 0.4153, 0.5766], ["O", "8f", 0.179, 0.1311, 0.8136], ["O", "8f", 0.1897, 0.4573, 0.8368]], "relaxed_in": "r²SCAN", "starting_structure": "a calculated one from the Materials Project"}, "values": {"net_doping_per_cm3": [1e+18, 1e+19, 1e+20, 1e+21], "seebeck_coefficient_microvolt_per_K": {"300 K": [817, 619, 420, 218], "600 K": [855, 656, 458, 258], "900 K": [883, 684, 486, 287]}, "seebeck_coefficient_with_scattering_by_density_of_states_microvolt_per_K": {"300 K": [839, 641, 442, 242], "600 K": [883, 684, 486, 287], "900 K": [909, 710, 512, 313]}, "seebeck_coefficient_by_axis_microvolt_per_K": {"best conducting": {"300 K": [818, 620, 421, 220], "600 K": [855, 657, 458, 259], "900 K": [898, 700, 502, 305]}, "second": {"300 K": [818, 619, 421, 218], "600 K": [859, 661, 462, 262], "900 K": [867, 668, 470, 268]}, "third": {"300 K": [812, 614, 415, 214], "600 K": [843, 644, 446, 245], "900 K": [866, 667, 469, 269]}}, "conductivity_over_relaxation_time_1e18_per_ohm_m_s": {"300 K": [0.0013, 0.013, 0.13, 1.2], "600 K": [0.0009, 0.009, 0.089, 0.86], "900 K": [0.00073, 0.0073, 0.073, 0.7]}, "conductivity_over_relaxation_time_by_axis_1e18_per_ohm_m_s": {"best conducting": {"300 K": [0.0019, 0.019, 0.19, 1.8], "600 K": [0.0013, 0.013, 0.13, 1.3], "900 K": [0.0011, 0.011, 0.11, 1.1]}, "second": {"300 K": [0.0013, 0.013, 0.13, 1.3], "600 K": [0.00096, 0.0096, 0.095, 0.92], "900 K": [0.00076, 0.0076, 0.076, 0.73]}, "third": {"300 K": [0.00064, 0.0064, 0.063, 0.6], "600 K": [0.00042, 0.0042, 0.042, 0.4], "900 K": [0.00032, 0.0032, 0.032, 0.3]}}, "fermi_level_below_the_valence_band_top_eV": {"300 K": [-0.21, -0.15, -0.09, -0.02], "600 K": [-0.44, -0.33, -0.21, -0.08], "900 K": [-0.69, -0.51, -0.34, -0.15]}, "conductivity_mass_in_electron_masses": {"300 K": [22, 22, 22, 23], "600 K": [31, 31, 32, 33], "900 K": [39, 39, 39, 40]}, "seebeck_mass_in_electron_masses": {"300 K": [12, 12, 12, 11], "600 K": [8.2, 8.2, 8.2, 7.8], "900 K": [6.8, 6.8, 6.8, 6.6]}, "highest_power_factor_over_relaxation_time_1e10_W_per_m_K2_s": {"300 K": 5.8, "600 K": 5.7, "900 K": 5.8}, "doping_at_that_power_factor_per_cm3": {"300 K": 1e+21, "600 K": 1e+21, "900 K": 1e+21}, "seebeck_coefficient_at_that_power_factor_microvolt_per_K": {"300 K": 218, "600 K": 258, "900 K": 287}, "gap_of_these_bands_eV": 7.61}, "ground_state": {"method": "r²SCAN", "program": "dft", "energy_above_hull_meV_per_atom": 0, "magnetic_order": "none"}, "notes_on_the_results": {"notes": ["The holes are so heavy that they may hop rather than move in bands, which the calculation assumes.", "The bands are r²SCAN's, corrected by a fit to HSE06's own levels at 37 k-points. Near the edges the fit misses a point that is left out of it by about 2 meV, on average.", "The bands have a gap of 7.61 eV, against a gap of 6.48 eV in r²SCAN with spin–orbit coupling.", "Within 0.3 eV of their top, the valence bands have maxima at Γ (one valley), at the zone-boundary point k = (1, 0, −0.5) (one valley, 0.02 eV lower), at the zone-boundary point k = (0.5, 0.5, 0) (one valley, 0.10 eV lower) and at the zone-boundary point k = (1, 0, −0.5) (one valley, 0.14 eV lower). Here k is in the reciprocal axes of the conventional cell. Valleys with a barrier of under 15 meV between them count as one. Where two bands cross, the interpolation can make the crossing look like a valley.", "The sums count the calculated bands' states within 1.2 eV of the band edges, with BoltzTraP2's limit on the Fermi function's argument (fd._FD_XMAX) set to 60. For the second set, our script finds the mean squared velocity at each energy in bins of 0.005 meV, on up to eight randomly shifted k-meshes.", "BoltzTraP2 interpolated the bands from 361 k-points that symmetry leaves distinct, and misses further points near the edges by about 1 meV. The crystal's lattice planes lie up to 9.4 Å apart, so each k-point near a band edge was put on a line of 12 across the zone, at right angles to those planes. As a check, the sums were repeated with lines of half as many, and with a Fourier series that is smoother from one line to the next, each time with other random shifts. That changes the given tables of Seebeck coefficients and conductivities by 4% or less, with a coefficient's size taken as at least 86 μV/K and at most 500.", "The highest power factor is sought among the dopings of 10¹⁷ to 10²¹ per cm³ that give the coefficient the carriers' own sign, and leave the Fermi level within 0.5 eV of the gap. At 300, 600 and 900 K it is still rising at one of those limits."]}, "run_times": {"this_property": ["r²SCAN+SOC single point with band energies, 5 runs (32 atoms, 30 k-points): from 33 s (bands at 6 k-points) to 86 s (bands at 81 k-points) on 16 vCPUs (Intel Xeon), summing to 4.2 min.", "Gaussian-process model of a hybrid's correction to the bands, 3 runs: 1 s each on 4 vCPUs (AMD EPYC), summing to 3 s.", "HSE06+SOC single point with band energies, 3 runs (32 atoms, 16 k-points, light settings): from 2.4 min to 2.5 min (both of those: bands at 9 k-points) on 32 vCPUs (Intel Xeon), summing to 7.2 min.", "r²SCAN+SOC single point with band energies, 3 runs (32 atoms, 30 k-points): from 1.9 min (bands at 83 k-points) to 10 min (bands at 84 k-points) on 16 vCPUs (Intel Xeon), summing to 18 min.", "BoltzTraP2, band interpolation and Boltzmann transport, 3 runs (32 atoms, 14 bands): from 17 s (361 irreducible k-points) to 22 s (244 irreducible k-points) on 4 vCPUs (AMD EPYC), summing to 60 s.", "BoltzTraP2, band interpolation and search for valleys (32 atoms, 14 bands, 116 irreducible k-points): 4 s on 4 vCPUs (AMD EPYC).", "Together these used 9.8 vCPU-hours."]}}